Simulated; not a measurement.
{"formula": "CrCuAl", "space_group": "P4/nmm", "property": "magnetic moments under pressure", "method": {"name": "r²SCAN, from cells of slightly less and more volume with the shape and atoms relaxed, at 0 K", "program": "dft", "known_error": "In our tests of r²SCAN on three strongly magnetic metals, the net moment's fall with pressure was within 12% of the measured one in two of them, but three times too small in YFe₂, and in 29 crystals whose d ln m/d ln V was 1 or more, another meta-GGA found no magnetic order in half, and typically differed by a factor of two in the rest."}, "notes": ["r²SCAN can give V, Cr or Mn moments that are too large, or that the real metal lacks, and may then make it far too soft. In one test, on ten metals in which a third or more of the atoms were of those elements and had at least 1 μB, three bulk moduli were 24 to 43% below the measured ones, and the rest within 18%.", "The remaining notes are on the crystal's structure and ground state.", "r²SCAN puts the magnetic metals Cr, Fe and Co too low in energy beside many of their compounds, so one that has been made can seem unstable, most of all where that element is among its competing phases.", "r²SCAN can give a metal moments that are too large, or that the real one lacks, and can choose the wrong order."], "structure": {"origin_choice": 2, "cell": {"a": 3.002, "c": 8.502}, "sites": [["Cr", "2c", 0.25, 0.25, 0.074], ["Cu", "2c", 0.25, 0.25, 0.4187], ["Al", "2c", 0.25, 0.25, 0.7401]], "relaxed_in": "r²SCAN", "starting_structure": "a calculated one from the Alexandria database"}, "values": {"log_moment_slope_with_log_volume": 3.55, "hydrostatic_bulk_modulus_GPa": 111}, "ground_state": {"method": "r²SCAN", "program": "dft", "energy_above_hull_meV_per_atom": 59, "magnetic_order": "antiferromagnetic"}, "notes_on_the_results": {"notes": ["With 2% less and more volume (steps of 0.02 in ln V), and the shape and atoms relaxed, in the same magnetic order, the pressure changes by +2.39 and −2.04 GPa, which is a bulk modulus of 111 GPa. Each 1% of volume changes a by 0.33% and c by 0.34%.", "The integral of the spin density's size, which is 0.84 μB per atom, changes by −6.95% when squeezed and by +7.24% when stretched, so d ln m/d ln V is 3.55."]}, "run_times": {"this_property": ["r²SCAN relaxation in a fixed cell, 5 runs (6 atoms, 1,024 k-points, spin-polarised): from 12 s (1 step) to 24 s (4 steps) on 16 vCPUs (AMD EPYC), summing to 92 s."]}}